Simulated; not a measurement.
{"formula": "Cr2TiO5", "space_group": "Cmcm", "property": "band gap and magnetic moments under pressure", "method": {"name": "r²SCAN+U (U = 1 eV on Cr and 1.4 eV on Ti), from cells of slightly less and more volume with the shape and atoms relaxed, at 0 K", "program": "dft", "known_error": "In our tests of r²SCAN on nine mostly stiff crystals without moments, the gap's dE/d ln V was on average 1.0 eV from the measured one and its dE/dP 7 meV per GPa, though a soft crystal's error per GPa can be many times that, and those tests say nothing of a magnet's slopes."}, "notes": ["The remaining notes are on the crystal's structure and ground state.", "In our tests on oxides, the gap in r²SCAN with a U missed measured ones by 0.5 eV on average, and was about as often too wide as too narrow.", "r²SCAN+U can choose the wrong magnetic order, or give one to a crystal that really has none."], "values": {"gap_slope_with_pressure_meV_per_GPa": 10.4, "gap_slope_with_log_volume_eV": -1.96, "least_direct_gap_slope_with_log_volume_eV": -1.96, "log_moment_slope_with_log_volume": 0.17, "hydrostatic_bulk_modulus_GPa": 189}, "structure": {"cell": {"a": 3.831, "b": 9.549, "c": 9.668}, "sites": [["Cr", "8f", 0, 0.1431, 0.0583], ["Ti", "4c", 0, 0.8094, 0.25], ["O", "4c", 0, 0.2436, 0.25], ["O", "8f", 0, 0.0501, 0.6199], ["O", "8f", 0, 0.314, 0.5685]], "relaxed_in": "r²SCAN+U (U = 1 eV on Cr and 1.4 eV on Ti)", "starting_structure": "a calculated one from the Open Quantum Materials Database"}, "ground_state": {"method": "r²SCAN+U", "program": "dft", "energy_above_hull_meV_per_atom": 43, "band_gap_eV": 1.84, "magnetic_order": "ferromagnetic"}, "notes_on_the_results": {"notes": ["With 2% less and more volume (steps of 0.02 in ln V), and the shape and atoms relaxed, in the same magnetic order, the pressure changes by +3.94 and −3.62 GPa, which is a bulk modulus of 189 GPa. Each 1% of volume changes a by 0.25%, b by 0.43% and c by 0.32%.", "The r²SCAN+U gap changes by +42 meV when squeezed and by −36 meV when stretched, so dE/d ln V is −1.96 eV and dE/dP is 10.4 meV per GPa.", "The gap stays direct, so the least direct gap has nearly the same slope.", "The integral of the spin density's size, which is 0.78 μB per atom, changes by −0.32% when squeezed and by +0.34% when stretched, so d ln m/d ln V is 0.17. The net moment doesn't change.", "The remaining notes are on the crystal's structure and ground state.", "The gap depends on the magnetic order: on the k-points of the final runs in r²SCAN+U, an order with opposed spins at +3.7 meV per Cr has a gap about 0.3 eV wider than the given order's."]}, "run_times": {"this_property": ["r²SCAN+U relaxation in a fixed cell, 6 runs (16 atoms, 240 k-points, spin-polarised): from 20 s (2 steps) to 44 s (5 steps) on 16 vCPUs (AMD EPYC), summing to 3.0 min.", "r²SCAN+U single point with band energies, 3 runs (16 atoms, 240 k-points, bands at 44 k-points, spin-polarised): 13 to 16 s each on 16 vCPUs (AMD EPYC), summing to 43 s.", "Together these used 59 vCPU-minutes."]}}